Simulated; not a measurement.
{"what": "The least recoil energy that knocks WF₅ off a surface, as in sputtering and in the ion step of plasma atomic layer etching", "surface": "bare W(110), then modified (added F: 18 in the cell, or 21.2 per nm²)", "kick": "It's given to the group WF₅, led by its W, along the outward normal. All its atoms get the same velocity, whereas a real collision usually hits one. Of a recoil of the W alone, only 66% would be the motion of the group as a whole, so its threshold could be quite different.", "series": "Other records change the material, its ending, the modifier, its coverage, the kicked atoms or the angle.", "method": "Born–Oppenheimer molecular dynamics in plane-wave PAW DFT, with r²SCAN in VASP, a cutoff of 400 eV and no dipole correction. It has a shifted 2×2 mesh, Gaussian smearing of 0.2 eV, whose free energy it follows, and the PAW files F and W.", "search": "The kicked atoms are given one common velocity, and the rest start still, at 0 K. Velocity Verlet moves them on VASP's forces, with no thermostat and a time step that keeps each move under about 0.1 Å. As bonds stretch, the electrons are solved again from spin-polarised starts, and a lower state is taken. A trial near the threshold then goes back to about where that state became the lower. The energy that it still gains is added to the outward motion of the kicked atoms and their ligands. A trial ends once the leading atom has turned back, or has come clear, with whatever it carries, by 2.5 Å more than the covalent radii's sum and at least 4 Å, or by 0.8 Å less once it's over the whole slab and pulled by under 0.2 eV/Å. One that does neither in 1.6 ps or 700 steps, or that nears the slab's next image, counts as not leaving. One that is clear counts as leaving if it has energy to spare. That is its kinetic energy along the normal, less the binding that remains and the numerical drift of the total energy, of which a hot molecule, or one with atoms that weren't kicked, is charged only its rise's share. The binding comes from the slab and the fragment calculated apart, each neutral and as it stands. Kicks are tried until one that takes it off and one that doesn't lie within 6%. That assumes that a stronger kick never does less, which can fail where the atom runs into others or can take them with it. Where that seemed likely, a weaker kick was tried too.", "limits": "This is one site and one direction, and counts only the first flight. What leaves is taken to be neutral, and the electrons stay in their lowest state that was found. Their total spin is free to change, which a real flight may be too quick for, and would then cost more. There are no vibrations, which would spread the threshold, and no spin–orbit coupling, which would lower it for a heavy open-shell atom. It isn't the ion energy at which sputtering begins, since an ion passes on only part of its energy, and that has to be turned outwards.", "check_against_measurements": "Three thresholds in r²SCAN were checked against electron-beam damage. A threshold's largest part is the energy to free an atom, which was checked by 24 elements' cohesive energies, without zero-point or spin–orbit terms. In r²SCAN those are a mean of 0.36 eV (6%) off, and the differences between elements 0.51 eV (25%), of which 94% have the right sign. The three thresholds meet the marks that were set beforehand, but those differences miss theirs, of 20%, so a comparison between elemental solids is rough. W's own cohesive energy is 8.06 eV, 9.4% under the measured one (Kittel, 2005). Its bonds to other elements weren't checked.", "slab": "W₆₀F₁₈, over 85 Å². The slab was cut from the bulk crystal, with 5 atomic layers. The lowest 2 are held at the bulk's places. The modified layer is the lowest, in r²SCAN+rVV10 in our DFT code, of those that learned potentials proposed after 19,731 trial structures. A plasma leaves a layer that is less ordered, and often thicker. Its lattice is r²SCAN+rVV10's, from our DFT code. Its free atoms were relaxed in r²SCAN in VASP, to a largest force of 0.02 eV/Å.", "threshold_in_r²SCAN": {"eV": 0.439, "between_eV": [0.4303, 0.4499], "found": "where the spare energy vanishes, by interpolation", "the_W_leaves_just_above_it_as": "WF₆"}, "the_kicked_atoms": {"about": "In r²SCAN, before the kick. Bonds are judged by distance, up to 1.25 times the covalent radii's sum, but none is counted between a compound's cations, and only one for an H on a non-metal. Bader's charges scatter by about 0.1 e between like atoms.", "kicked_mass_Da": 278.8, "depth_of_the_W_under_the_highest_atom_Å": 1.81, "bonds_to_the_rest_Å": {"W–F": [1.95]}, "bonds_within_the_group_Å": {"W–F": [1.84, 1.84, 1.84, 1.84, 1.85]}, "Bader_charges_e": {"the_kicked_W": 3.02, "the_whole_group": 0.39, "mean_of_the_atoms_that_hold_it": {"F": -0.64}}}, "frozen_removal_energy": {"about": "The energy to take the kicked atoms far away with every atom frozen, theirs and the slab's, as single points on the r²SCAN structure. The slab and the free atoms are each neutral, and each the lowest that a few starting spins led to. The other methods start from r²SCAN's electronic states, and only rVV10 has long-range dispersion. Nothing relaxes, so it's more than a desorption energy.", "eV": {"r²SCAN": 3.02, "r²SCAN+rVV10": 3.4, "PBEsol": 3.01, "RPBE": 2.3}, "the_methods": "agree that it costs energy", "spread_eV": 1.1, "spread_%_of_r²SCAN's": 36.2, "moments_in_r²SCAN_μB": {"free WF₅": 1, "the slab that is left": 0.0}}, "trials_in_r²SCAN": [{"kick_eV": 0.4116, "outcome": "WF₆ comes clear, but would fall back", "after_fs": 580, "steps_calculated": 179, "highest_rise_of_the_group's_centre_Å": 1.64, "kinetic_energy_along_the_normal_eV": 0.04, "binding_that_remains_eV": 0.06, "spare_eV": -0.03, "drift_of_the_total_energy_%_of_the_kick": -4.6}, {"kick_eV": 0.4303, "outcome": "WF₆ comes clear, but would fall back", "after_fs": 561, "steps_calculated": 173, "highest_rise_of_the_group's_centre_Å": 1.69, "kinetic_energy_along_the_normal_eV": 0.05, "binding_that_remains_eV": 0.06, "spare_eV": -0.01, "drift_of_the_total_energy_%_of_the_kick": -4.6}, {"kick_eV": 0.4499, "outcome": "WF₆ leaves", "after_fs": 518, "steps_calculated": 160, "highest_rise_of_the_group's_centre_Å": 1.69, "kinetic_energy_along_the_normal_eV": 0.08, "binding_that_remains_eV": 0.06, "spare_eV": 0.02, "drift_of_the_total_energy_%_of_the_kick": -2.8}, {"kick_eV": 0.4917, "outcome": "WF₆ leaves", "after_fs": 430, "steps_calculated": 133, "highest_rise_of_the_group's_centre_Å": 1.6, "kinetic_energy_along_the_normal_eV": 0.12, "binding_that_remains_eV": 0.06, "spare_eV": 0.06, "drift_of_the_total_energy_%_of_the_kick": -1.6}, {"kick_eV": 0.5875, "outcome": "WF₆ leaves", "after_fs": 368, "steps_calculated": 114, "highest_rise_of_the_group's_centre_Å": 1.63, "kinetic_energy_along_the_normal_eV": 0.21, "binding_that_remains_eV": 0.06, "spare_eV": 0.15, "drift_of_the_total_energy_%_of_the_kick": -2.1}, {"kick_eV": 0.9792, "outcome": "WF₆ leaves", "after_fs": 256, "steps_calculated": 80, "highest_rise_of_the_group's_centre_Å": 1.66, "kinetic_energy_along_the_normal_eV": 0.54, "binding_that_remains_eV": 0.06, "spare_eV": 0.48, "drift_of_the_total_energy_%_of_the_kick": -1.7}, {"kick_eV": 1.632, "outcome": "WF₆ leaves", "after_fs": 198, "steps_calculated": 62, "highest_rise_of_the_group's_centre_Å": 1.75, "kinetic_energy_along_the_normal_eV": 1.08, "binding_that_remains_eV": 0.06, "spare_eV": 1.02, "drift_of_the_total_energy_%_of_the_kick": -1.1}, {"kick_eV": 2.72, "outcome": "WF₆ leaves", "after_fs": 152, "steps_calculated": 48, "highest_rise_of_the_group's_centre_Å": 1.79, "kinetic_energy_along_the_normal_eV": 2.0, "binding_that_remains_eV": 0.04, "spare_eV": 1.97, "drift_of_the_total_energy_%_of_the_kick": -1.0}, {"kick_eV": 4.534, "outcome": "WF₆ leaves", "after_fs": 103, "steps_calculated": 35, "highest_rise_of_the_group's_centre_Å": 1.61, "kinetic_energy_along_the_normal_eV": 3.52, "binding_that_remains_eV": 0.07, "spare_eV": 3.46, "drift_of_the_total_energy_%_of_the_kick": -0.2}], "the_slowest_flight_that_left": {"about": "In r²SCAN, after the kick of 0.4499 eV. The rise, the kinetic energy and the pull are along the normal, for the centre of mass of the kicked atoms with any ligands that hung on them, less any that have broken away. Their moment is that within the PAW spheres, which hold only part of it.", "columns": ["fs", "rise_Å", "kinetic_energy_eV", "the_cell's_potential_energy_eV", "pull_back_eV_per_Å", "moment_μB"], "rows": [[112.65, 0.51, 0.2, 0.17, -1.02, 0.0], [256.49, 1.01, 0.12, 0.26, 0.65, 0.0], [436.29, 1.5, 0.11, 0.31, -0.35, 0.0]], "hardest_pull_eV_per_Å": 1.43, "at_a_rise_of_Å": 0.41, "as_WF₆_comes_clear": {"angle_from_the_normal_deg": 5, "kinetic_energy_of_its_sideways_motion_eV": 0.0, "kinetic_energy_of_its_rotation_and_vibration_eV": 0.03, "kinetic_energy_of_the_slab_eV": 0.01, "largest_move_of_an_atom_of_the_slab_Å": 0.21}}, "tests_of_the_method": {"The frozen removal energy in r²SCAN on a shifted 4×4 mesh": {"eV": 3.05, "difference_eV": 0.02, "difference_%": 0.7}}, "structure": {"about": "In Å, with atoms counted from 0.", "cell": [[10.485, 0.0, 0.0], [-3.813, 8.088, 0.0], [0.0, 0.0, 28.7]], "symbols": ["W", "W", "W", "W", "W", "W", "W", "W", "W", "W", "W", "W", "W", "W", "W", "W", "W", "W", "W", "W", "W", "W", "W", "W", "W", "W", "W", "W", "W", "W", "W", "W", "W", "W", "W", "W", "W", "W", "W", "W", "W", "W", "W", "W", "W", "W", "W", "W", "W", "W", "W", "W", "W", "W", "W", "W", "W", "W", "W", "W", "F", "F", "F", "F", "F", "F", "F", "F", "F", "F", "F", "F", "F", "F", "F", "F", "F", "F"], "positions": [[-0.477, 4.718, 2.0], [0.0, 7.414, 2.0], [1.43, 0.674, 2.0], [1.906, 3.37, 2.0], [2.383, 6.066, 2.0], [4.289, 2.022, 2.0], [4.766, 4.718, 2.0], [5.242, 7.414, 2.0], [6.672, 0.674, 2.0], [7.149, 3.37, 2.0], [-2.86, 6.066, 2.0], [-0.953, 2.022, 2.0], [0.953, 5.392, 4.235], [5.242, 0.0, 4.235], [2.86, 1.348, 4.235], [3.336, 4.044, 4.235], [3.813, 6.74, 4.235], [5.719, 2.696, 4.235], [6.196, 5.392, 4.235], [0.0, 0.0, 4.235], [8.102, 1.348, 4.235], [-1.906, 4.044, 4.235], [-1.43, 6.74, 4.235], [0.477, 2.696, 4.235], [2.384, 6.06, 6.473], [6.68, 0.673, 6.478], [4.296, 2.028, 6.467], [4.761, 4.712, 6.461], [3.797, 6.725, 8.697], [8.063, 1.356, 8.715], [5.719, 2.701, 8.703], [6.208, 5.402, 8.67], [5.232, 7.418, 10.837], [-0.642, 4.617, 14.916], [7.234, 3.552, 10.842], [-3.022, 6.043, 10.999], [7.148, 3.373, 6.448], [11.44, -2.011, 6.476], [9.055, -0.673, 6.466], [9.529, 2.019, 6.474], [8.569, 4.046, 8.648], [12.87, -1.354, 8.747], [10.462, 0.02, 8.742], [10.952, 2.715, 8.69], [9.96, 4.677, 10.755], [3.929, -0.553, 11.02], [11.973, 0.719, 10.699], [1.875, 3.304, 10.866], [8.102, 8.754, 6.467], [12.388, 3.366, 6.48], [10.009, 4.729, 6.446], [10.49, 7.418, 6.477], [9.55, 9.428, 8.698], [13.829, 4.073, 8.717], [11.424, 5.407, 8.712], [11.903, 8.07, 8.697], [10.937, 10.171, 10.915], [4.749, 4.77, 10.808], [12.655, 5.977, 11.011], [2.877, 8.74, 10.799], [13.027, 10.211, 12.211], [0.611, 5.943, 15.172], [12.538, 4.5, 12.515], [-1.691, 7.327, 12.216], [-0.793, 4.344, 16.725], [-1.984, 5.884, 14.947], [1.053, 2.005, 12.27], [-1.857, 3.277, 14.569], [4.397, 3.52, 12.43], [-0.5, 4.934, 12.998], [0.724, 3.385, 14.773], [3.929, 0.923, 12.557], [5.064, -1.233, 12.643], [4.358, 8.621, 12.228], [6.411, 7.085, 12.49], [-3.102, 4.726, 12.613], [9.05, 3.027, 11.712], [3.969, 6.074, 12.271]], "held_atoms": [0, 1, 2, 3, 4, 5, 6, 7, 8, 9, 10, 11, 12, 13, 14, 15, 16, 17, 18, 19, 20, 21, 22, 23], "kicked_atoms": [33, 61, 64, 65, 67, 70], "direction_of_the_kick": [0, 0, 1], "moves_of_over_0.2_Å_by_the_end_of_the_trial_at_0.4499_eV": {"W 33": [0.03, 0.07, 1.68], "F 61": [0.04, 0.08, 1.55], "F 64": [0.14, 0.16, 1.71], "F 65": [0.03, 0.07, 1.76], "F 67": [-0.01, 0.06, 1.89], "F 69": [-0.1, -0.06, 1.76], "F 70": [0.03, 0.06, 1.72], "F 72": [-0.16, -0.14, 0.0]}}, "run_times": ["r²SCAN relaxation in VASP (78 atoms): 3,825 s on 32 vCPUs (AMD EPYC).", "single point in VASP (r²SCAN), 13 runs (71 to 78 atoms): 318 to 2,797 s each on 32 vCPUs (AMD EPYC, Intel Xeon).", "single points of a free atom or molecule in VASP, in several spin states (r²SCAN), 10 runs (6 to 7 atoms): 129 to 545 s each on 16 vCPUs (AMD EPYC, Intel Xeon).", "a leg of a r²SCAN trajectory in VASP, 26 runs (78 atoms): 843 to 12,223 s each on 32 vCPUs (AMD EPYC, Intel Xeon).", "single points in VASP (r²SCAN, r²SCAN+rVV10, PBEsol, RPBE), 2 runs (72 to 78 atoms): 427 to 579 s each on 32 vCPUs (AMD EPYC, Intel Xeon).", "single points of a free atom or molecule in VASP, in several spin states (r²SCAN, r²SCAN+rVV10, PBEsol, RPBE) (6 atoms): 243 s on 16 vCPUs (AMD EPYC).", "r²SCAN single point in VASP, with Bader's charges by critic2 (78 atoms): 245 s on 32 vCPUs (AMD EPYC)."]}